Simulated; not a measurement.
{"formula": "CaMgAu5", "space_group": "I-4m2", "property": "electron–phonon coupling and superconductivity", "method": {"name": "Harmonic phonons and their coupling to the electrons by linear response in r²SCAN, without spin–orbit coupling, and then the isotropic Eliashberg equations, with an assumed μ* of 0.13, the conventional value (arXiv:cond-mat/9604124), which we take at the phonons' root mean square energy", "program": "dft", "known_error": "In our tests on 39 superconductors it gave 0.3 to 5.5 times the measured transition temperature, and typically 1.3 times, on 20 its λ was typically 1.5 times the value inferred from experiment, and a few metals that hardly superconduct, or don't, got transitions of up to 12 K."}, "notes": ["The mesh of phonons stands for a supercell 16 Å wide. The electrons' smearing of 0.4 eV, with which the phonons were calculated, can hide a weak charge-density wave. For the sums over the Fermi surface, the phonons and their coupling were interpolated onto a much denser mesh.", "Spin–orbit coupling is left out, which may matter with Au.", "A transition temperature of zero means that none was found down to 0.1 K.", "Our own script gets the gap at 0 K, which is Δ and not 2Δ, from the isotropic transition by Mitrović's fit, the coherence length from that gap, and the penetration depth from λ and the plasma energy, as means over directions for a crystal without defects."], "caution": "Some of these results are doubtful; see the notes after them.", "values": {"electron_phonon_coupling_lambda": 0.39, "lambda_by_the_element_that_moves": {"Ca": 0.03, "Mg": 0.03, "Au": 0.33}, "three_lowest_branches_share_of_lambda_percent": 33, "most_strongly_coupled_share_of_the_zone_that_gives_half_of_lambda_percent": 44, "superconducting_temperature_K": 0.12, "superconducting_temperature_at_other_mu_star_K": {"0.10": 0.29, "0.16": 0}, "superconducting_temperature_anisotropic_K": 0.16, "superconducting_temperature_by_mcmillans_formula_K": 0.14, "superconducting_temperature_by_allen_and_dynes_formula_K": 0.14, "superconducting_gap_meV": 0.018, "london_penetration_depth_nm": 45, "coherence_length_nm": 6600, "sommerfeld_coefficient_with_phonon_enhancement_mJ_per_K2_per_mol_of_formula_units": 7.4, "states_of_both_spins_at_fermi_level_per_eV_per_atom": 0.32, "plasma_energy_eV": 5.2, "root_mean_square_fermi_speed_1e6_m_per_s": 0.79, "coupling_weighted_logarithmic_mean_phonon_energy_meV": 7.9, "coupling_weighted_root_mean_square_phonon_energy_meV": 11, "lambda_times_mean_square_phonon_energy_meV2": 49, "phonon_energy_below_which_half_of_lambda_lies_meV": 7.4, "highest_phonon_energy_meV": 37}, "structure": {"cell": {"a": 7.115, "c": 5.367}, "sites": [["Ca", "2a", 0, 0, 0], ["Mg", "2c", 0, 0.5, 0.25], ["Au", "2d", 0, 0.5, 0.75], ["Au", "8g", 0.3021, 0.3021, 0]], "relaxed_in": "r²SCAN", "starting_structure": "a calculated one, made by putting other elements into a structure from the Materials Project or the Crystallography Open Database and relaxing it with the learned potential PET-OMat"}, "ground_state": {"method": "r²SCAN", "program": "dft", "energy_above_hull_meV_per_atom": 0, "magnetic_order": "none"}, "notes_on_the_results": {"notes": ["The anisotropic transition temperature is from equations that let the gap vary over the Fermi surface, and follow the density of states away from the Fermi level. At a quarter of that temperature, the middle 90% of the states at the Fermi level have gaps of 0.017 to 0.031 meV, a spread of 59% of their mean. With a transition under 1 K, that spread is unsure, and isn't among the values.", "With an eighth of the points on the mesh for the Fermi surface, λ comes out within 1%, and the transition within 0.1 K. The full mesh's density of states is within 3% of the converged one. The phonons' own mesh wasn't refined. The phonons were calculated directly at none of the wavevectors that would double the primitive cell, so an instability there could be missed."]}, "run_times": {"this_property": ["r²SCAN single point, 2 runs (7 atoms): 9 s (96 k-points) and 37 s (9×9×9 k-mesh) on 4 vCPUs (Intel Xeon).", "r²SCAN relaxation (7 atoms, 7×7×7 k-mesh, 2 steps): 21 s on 4 vCPUs (Intel Xeon).", "r²SCAN DFPT electron–phonon coupling with its ground state, Boltzmann resistivity and Eliashberg equations (7 atoms, 6×6×6 k-mesh, 3×3×3 q-mesh, 16×16×16 fine k- and q-mesh): 11 min on 60 vCPUs (Intel Xeon).", "Together these used 11 vCPU-hours."]}}